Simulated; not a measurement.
{"formula": "InP", "space_group": "F-43m", "property": "point defect", "of": {"defect": "O on P's site"}, "method": {"name": "r²SCAN+rVV10 supercell at one k-point, searched from several starting structures in PBEsol, corrected for its size, and set against HSE06's band edges, with the energies of the states that are stable or nearly so from a larger supercell of 128 atoms", "program": "VASP 6.6.1, with our DFT code for the band edges and the permittivity, and pydefect 0.10.1 for the correction", "known_error": "Twenty donors' levels were 0.15 eV from measured ones on average, but the seven deeper than 0.1 eV were 0.4 off and the worst 1.4; formation energies were 0.5 eV off for Schottky and Frenkel pairs, nearly all in halides, and a like calculation of neutral oxygen vacancies was 0.8 eV off; those tests had no larger supercell."}, "notes": ["Charges from +1 to −3 were calculated, in a supercell of 54 atoms whose images lie 12.5 Å apart. There, at one mean-value k-point, away from Γ, VASP relaxed 18 defect structures with PBEsol, and then, with r²SCAN+rVV10, the best at each charge that the defect held. A relaxation stops, often at its first step in the second functional, once it is predicted to gain under 4 meV more in the first or 8 meV in the second, and that gain is counted. One that runs out of steps may have up to 50 meV left. The size correction (after Kumagai and Oba) uses a static permittivity of 12.5.", "O₂ is taken as no richer than at 1000 K and 1 bar, and all else is at 0 K."], "caution": "Some of these results are doubtful; see the notes after them.", "structure": {"cell": {"a": 5.886}, "sites": [["In", "4a", 0, 0, 0], ["P", "4c", 0.25, 0.25, 0.25]], "relaxed_in": "r²SCAN+rVV10", "starting_structure": "a measured one from the Crystallography Open Database"}, "values": {"host_band_gap_eV": 1.42, "stable_charges": [1, 0, -1], "transition_levels": [{"charges": "+1/0", "above_valence_band_eV": 0.99, "below_conduction_band_eV": 0.42}, {"charges": "0/-1", "above_valence_band_eV": 1.33, "below_conduction_band_eV": 0.09}], "formation_energy_with_fermi_level_at_valence_band_top_eV": {"+1": 0.85, "0": 1.84, "-1": 3.17, "-2": 5.46}, "formation_energy_with_fermi_level_in_mid_gap_eV": 1.55, "growth_for_these_energies": {"favours_the_defect": "most", "chemical_potentials_from_elements_at_0_K_eV": {"O": -3.3, "P": -0.7}, "in_equilibrium_with": ["elemental In", "solid In₂O(PO₄) from the Materials Project"]}, "unpaired_electrons": {"+1": 0, "0": 1, "-1": 0}, "capture_of_a_carrier": {"charge_before": 0, "captures": "hole", "zero_phonon_line_eV": 0.99, "relaxation_energy_eV": 0.18, "mean_phonon_energy_meV": 25, "huang_rhys_factor": 7.2, "classical_barrier_to_nonradiative_capture_eV": 0.9, "emission_peak_if_radiative_eV": 0.81, "emission_width_at_300_K_eV": 0.24}}, "ground_state": {"method": "r²SCAN+rVV10", "program": "our DFT code", "energy_above_hull_meV_per_atom": 0, "magnetic_order": "none"}, "notes_on_the_results": {"notes": ["Aligned by the mean electrostatic potential, HSE06's valence-band top lies 0.23 eV below r²SCAN+rVV10's, and its conduction-band bottom 0.12 eV above r²SCAN+rVV10's, whose gap is 1.07 eV with the supercell's settings. Unless it is said below, a deep level stays put while those edges move, so its depth changes by that edge's shift.", "With r²SCAN+rVV10, VASP also relaxed the states that are stable or nearly so in a larger supercell, of 128 atoms whose images lie 16.6 Å apart, and corrected them likewise. That changed their energies by −0.12 eV at +1, −0.03 eV at 0 and +0.05 eV at −1. The results include those changes, while the structures, the relaxation that follows a capture and any other state's energy are the first cell's. Counting from the valence-band top, the first cell alone gave (+1/0) at 0.90 eV; (0/−1) at 1.25 eV. A still larger cell might move the formation energy by up to as much again, either way.", "At a charge of +1, it has 4 In at 2.33 to 2.39 Å, where P had 4 In at 2.55 Å. At a charge of 0, with one unpaired electron and 48% of the atoms' spin on four In and one O, it has 4 In at 2.28 to 2.32 Å, where P had 4 In at 2.55 Å. At a charge of −1, it has 4 In at 2.24 to 2.28 Å, where P had 4 In at 2.55 Å.", "At a charge of 0 the defect can capture a hole from the valence-band top, which frees 0.99 eV. The atoms then move, by 1.6 amu^½ Å in mass-weighted distance, and give 0.18 eV to phonons, so the emission peaks at 0.81 eV. Of that relaxation, 0.05 eV is the correction for the cell's size, mostly for the ions' polarisation beyond it. The motion and its forces are only those within the cell. By the forces that set off that motion, the phonons' mean energy is 25 meV, and so the Huang–Rhys factor is 7.2. That makes the band 0.16 eV wide at half its height in the cold, and 0.24 eV at 300 K. The two states' parabolas cross 0.90 eV up, which is the classical barrier to capture without light. Any error in HSE06's gap passes into these energies. Stiff modes rule the phonons' mean energy, so the Huang–Rhys factor is a lower bound. In our tests in GaN, this method's emission peaks were 0.15 to 0.9 eV too low.", "With the Fermi level at the valence-band top, the formation energy is 7.55 eV at a charge of −3. By these runs that charge is never stable, and in a larger cell the defect may not keep it.", "At a charge of −2, where it isn't stable, the last carriers may be the band's own, which only so small a cell holds near the defect. The level (0/−1) lies inside r²SCAN's own conduction band, and would leave the gap if it moved with that edge to HSE06's. The level (0/−1) lies so near the conduction-band bottom that the charge −1 may not be stable. Only the nearest neighbours are listed, so longer bonds may be left out.", "The remaining notes are on the crystal's structure and ground state.", "At its size, the gap in r²SCAN+rVV10 is typically 20 to 40% too narrow, by our tests, and can be under half the real one."]}, "run_times": {"this_property": ["Our DFT code, r²SCAN single point, 2 runs (2 atoms): 2 s (6×6×6 k-mesh) and 3 s (9×9×9 k-mesh) on 4 vCPUs (Intel Xeon).", "Our DFT code, r²SCAN single point with band energies, 3 runs (2 atoms): from 4 s (7×7×7 k-mesh, bands at 4 k-points) to 7 s (6×6×6 k-mesh, bands at 45 k-points) on 4 vCPUs, summing to 17 s.", "Our DFT code, HSE06 single point with band energies (2 atoms, 7×7×7 k-mesh, bands at 2 k-points): 11 s on 16 vCPUs (AMD EPYC).", "Our DFT code, r²SCAN DFPT Γ-point phonons, permittivity and Born charges with their ground state (2 atoms, 432 k-points, 2,000-point k-mesh for the density and further k-points of its own for the field's response): 14 s on 4 vCPUs (AMD EPYC).", "pydefect, finite-size charge corrections, 25 runs: 2 to 3 s each on 4 vCPUs (Intel Xeon), summing to 54 s.", "Its runs, timed or not, include those on the perfect crystal, and any on an element, but not those behind its hull of competing phases."]}}